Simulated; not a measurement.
{"formula": "Rb4CaBr6", "space_group": "R-3c", "property": "lattice thermal conductivity", "of": {"temperature_K": 600}, "method": {"name": "the phonons' Boltzmann equation with three-phonon, four-phonon and isotope scattering, and wave-like tunnelling between branches, on forces from r²SCAN+rVV10", "program": "The DFT code, phono3py 4.13 and FourPhonon 1.3, with our own scripts for the force constants", "known_error": "In our tests near 300 K, some in PBEsol, crystals that were too anharmonic for this method or had imaginary modes came out at 0.3 to 4 times the measured value."}, "notes": ["The crystal is taken as perfectly ordered, and any mixing of its elements on one kind of site, as in a solid solution, would usually lower the conductivity, and greatly if their masses differ widely.", "An element's sites are numbered in the order in which the structure lists them.", "Wavevectors q are in the reciprocal axes of the conventional cell.", "The remaining notes are on the crystal's structure and ground state.", "The gap of a halide in r²SCAN+rVV10 is typically 25 to 35% too narrow, by our tests."], "caution": "Some of these results are doubtful; see the notes after them.", "structure": {"cell": {"a": 13.056, "c": 16.322}, "sites": [["Rb", "6a", 0, 0, 0.25], ["Rb", "18e", 0.3762, 0, 0.25], ["Ca", "6b", 0, 0, 0], ["Br", "36f", 0.0306, 0.1936, 0.3975]], "relaxed_in": "r²SCAN+rVV10", "starting_structure": "a calculated one from the Materials Cloud three-dimensional crystals database, as copied in the data set Massive Atomic Diversity"}, "values": {"conductivity_W_per_m_K": null}, "ground_state": {"method": "r²SCAN+rVV10", "program": "dft", "energy_above_hull_meV_per_atom": 0, "magnetic_order": "none"}, "notes_on_the_results": {"notes": ["The conductivity isn't settled, since in displacements as large as thermal motion's at 600 K the cubic forces are 39.8% of the harmonic ones, and we trust force constants of the lattice at rest only up to 30%. The fitted force constants give no imaginary phonon.", "Its phonons' widths are on average 13.8% of their frequencies, where we trust this perturbation theory only up to 8%. Without four-phonon scattering, whose calculated rates are unsure once they are so high, the mean width would be 7.7%. The solution itself came to 0.26 W/(m K), as a mean over directions. That and the figures below may be far off, and count as no values. In our tests, crystals that were too anharmonic mostly came out at 0.4 to 0.9 times their measured conductivities, but CuI at 4 times. The force constants were fitted to the forces in 64 randomly displaced supercells, with Born charges found by perturbation theory with r²SCAN.", "By direction, the solution came to 0.23 W/(m K) in the plane of a and b, and 0.31 along c.", "The heat capacity is 1.13 MJ/(m³ K). In displacements as large as classical thermal motion's, the cubic forces are 40% of the harmonic ones. The strongest bonds set that figure, which says little of a loosely held atom. Over all the modes, most of which carry little heat, the phonons' widths are on average 13.8% of their frequencies, and would be 7.7% without four-phonon scattering. Four-phonon collisions make 20% of the scattering of those that carry the heat.", "Half of the heat is carried by phonons below 24 cm⁻¹, and nine tenths below 74, in a spectrum that reaches 224 and whose widest gap runs from 134 to 199. Half is carried by free paths of over 3.4 nm, in modes that hold 0.81% of the heat capacity. Half is carried by phonons that are faster than 1.4 km/s, and half by those that live longer than 1.9 ps. These medians follow whichever modes still carry the heat, so more scattering can raise them.", "By frequency, in steps of 10 cm⁻¹ from zero, the shares of the heat are 7, 31, 28, 11, 6, 3, 3, 3, 2 and 1%, with 5% above 100. By branch, counted from the lowest at each wavevector, the first 6 carry 19, 23, 20, 9, 6 and 1%, and the other 60 together 22%.", "These are the 8 modes with the largest shares of the heat on this mesh of 375 wavevectors, each with its number of equivalent wavevectors, its frequency, speed and lifetime, and their joint share: branch 3 at q = (1/5, 0, 0), ×6, 16 cm⁻¹, 2.6 km/s, 4.9 ps, 5.2%; branch 2 at q = (1/5, 0, 0), ×6, 10 cm⁻¹, 1.7 km/s, 8.0 ps, 3.7%; branch 3 at q = (0, 0, 1/5), ×2, 12 cm⁻¹, 3.0 km/s, 11 ps, 3.6%; branch 3 at q = (1/5, 0, 1/5), ×6, 20 cm⁻¹, 2.7 km/s, 3.6 ps, 3.4%; branch 1 at q = (1/5, 0, 0), ×6, 9 cm⁻¹, 1.4 km/s, 9.6 ps, 3.2%; branch 3 at q = (0, 1/5, 1/5), ×6, 20 cm⁻¹, 2.7 km/s, 3.1 ps, 2.9%; branch 1 at q = (0, 1/5, 1/5), ×6, 11 cm⁻¹, 1.6 km/s, 7.1 ps, 2.2%; branch 2 at q = (0, 1/5, 1/5), ×6, 12 cm⁻¹, 1.5 km/s, 7.0 ps, 2.1%. The modes nearest Γ also stand for the longer waves that the mesh misses, so their shares, and those of the lowest frequencies, depend on the mesh. The four-phonon rates are sampled at random, so the lifetime and share of a mode that is scattered mostly that way can be far off.", "It would be 13% higher without four-phonon scattering, the same with one isotope of each element, and the same by relaxation times. Tunnelling between modes gives 59% of it, or 0.15 W/(m K), which is left out of the shares of the heat above. Our own correction for the longest sound waves, which phono3py's mesh samples poorly, gives 5% of the conductivity. In grains of 100 nm, whose walls scatter every phonon, it is 0.25 W/(m K), or 96% as much. That includes 0.15 W/(m K) of tunnelling, which was calculated again with the walls' scattering added to the modes' widths. Of the heat in those grains, tunnelling aside, half is carried below 26 cm⁻¹ and nine tenths below 77, and the lowest three branches carry 59%. With tunnelling, the conductivity within such a grain is 0.22 W/(m K) along a, 0.22 along b and 0.30 along c. Tunnelling isn't calculated again for the mean values without four-phonon scattering and with one isotope of each element, but is held at 0.15 W/(m K).", "By the fitted force constants, the lowest optical mode at Γ is 25 cm⁻¹, with 54% of its kinetic energy on Rb (39% on Rb1 and 16% on Rb2) and 46% on Br; and the lowest mode of the waves that double the cell, at q = (1/2, 0, 1/2), is 25 cm⁻¹, moving the atoms mostly perpendicular to c, with 52% of its kinetic energy on Br and 45% on Rb (24% on Rb2 and 21% on Rb1). Under 40 cm⁻¹ the fit can be off by tens of cm⁻¹, and can hide a weak instability. A mode can be low because its atoms are heavy, so these shares needn't show which atom is held most loosely.", "At 600 K its phonons are strongly damped. Heat then also shifts their frequencies, which is left out, and can change the value by a third or more.", "A separate calculation of its harmonic spectrum, by frozen waves, found no imaginary mode at its own wavevectors."]}, "run_times": {"this_property": ["Drawing of randomly displaced supercells: 1 s on 4 vCPUs (AMD EPYC).", "r²SCAN+rVV10 single point, 68 runs: from 7 s (66 atoms, 1 k-point) to 41 s (110 atoms, 4 k-points) on 16 vCPUs (AMD EPYC), summing to 19 min.", "r²SCAN DFPT permittivity and Born charges with their ground state (22 atoms, 3×3×3 k-mesh, further k-points of its own for the field's response): 18 s on 16 vCPUs (AMD EPYC).", "phono3py and FourPhonon, phonon Boltzmann transport with three-phonon scattering and randomly sampled four-phonon processes, after a fit of force constants to given forces (22 atoms, 375 three-phonon q-points): 5.7 min on 16 vCPUs (Intel Xeon).", "Together these used 6.6 vCPU-hours."]}}